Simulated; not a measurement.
{"formula": "Li5UO5", "space_group": "C2/m", "property": "effective masses", "method": {"name": "r²SCAN+U without spin–orbit coupling or phonons, as the bare bands' conductivity masses, averaged over each edge's carriers at 300 K", "program": "The DFT code and BoltzTraP2 26.3.1"}, "notes": ["A carrier's mass is the harmonic mean over directions.", "The distance to the next band is the least at one k-point, among the states within 0.1 eV of the edge.", "The masses are averaged over magnetic domains.", "The moments are held in their order, which a real crystal may have lost at 300 K. Another order, even of nearly the same energy, can halve or double a heavy mass.", "Values are capped at 50 mₑ. A heavier mass is only rough, and the interpolation's noise can make it far too light.", "These masses can depend strongly on the U, and with the same U two codes differed by a quarter in one of our tests. Real carriers in such a crystal may hop as small polarons, which are left out.", "In reality an actinide's 5f bands are much changed by spin–orbit coupling and by correlation, which are left out, so the figures for any edge that is made of them are only a rough guide.", "The remaining notes are on the crystal's structure and ground state.", "The ground state's moments on uranium are the spins alone, without the orbital moments that spin–orbit coupling brings. The real moments on uranium, and their order, may be quite different, or they may vanish.", "In our tests on UO₂, CeO₂ and CeF₃, the gap in r²SCAN+U was about 1 to 3 eV too narrow (against the measured gaps in Chen and Kaltsoyannis, J. Phys. Chem. C 126, 11426, 2022; Lukens et al., Chemical Science, 2023; and Itoh et al., Journal of Luminescence, 2009).", "With spin–orbit coupling a gap in r²SCAN+U is usually too narrow, so it needn't be nearer the real one than the gap without.", "r²SCAN+U can choose the wrong magnetic order, or give one to a crystal that really has none."], "caution": "Some of these results are doubtful; see the notes after them.", "structure": {"cell": {"a": 10.051, "b": 4.341, "c": 6.04, "beta": 110.93}, "sites": [["Li", "2a", 0, 0, 0], ["Li", "4i", 0.2823, 0, 0.1553], ["Li", "4i", 0.3104, 0, 0.6401], ["U", "2c", 0, 0, 0.5], ["O", "2d", 0, 0.5, 0.5], ["O", "4i", 0.1485, 0, 0.3173], ["O", "4i", 0.1716, 0, 0.8233]], "relaxed_in": "r²SCAN+U (U = 1 eV on uranium)", "starting_structure": "a calculated one from the Alexandria database"}, "values": {"electron_mass_mₑ": 4.8, "electron_masses_by_direction_mₑ": {"along b": 2.0, "at 6° from a": 14, "at 6° from the normal to the ab plane": 22}, "electron_density_of_states_mass_mₑ": 8.9, "effective_density_of_conduction_states_at_300_K_per_cm3": 6.7e+20, "distance_to_the_next_conduction_band_of_its_spin_eV": 0.01, "hole_mass_mₑ": "over 50", "hole_masses_by_direction_mₑ": {"at 7° from c": "over 50", "at 7° from the normal to the bc plane": "over 50", "along b": "over 50"}, "hole_density_of_states_mass_mₑ": 31, "effective_density_of_valence_states_at_300_K_per_cm3": 4.3e+21, "distance_to_the_next_valence_band_of_its_spin_eV": 1.29}, "ground_state": {"method": "r²SCAN+U", "program": "dft", "energy_above_hull_meV_per_atom": 12, "magnetic_order": "antiferromagnetic"}, "notes_on_the_results": {"notes": ["Holes: 76 mₑ at 7° from c, 320 at 7° from the normal to the bc plane and 900 along b, with a harmonic mean of 170. Their density-of-states mass, with all bands and valleys, is 30.9 mₑ. At the edge's own wavevector, the next band of its spin lies 1.66 eV lower. Among the states within 0.1 eV of the edge, that vertical distance falls to about 1.29 eV.", "The magnetic cell is twice as large as the crystal's primitive cell. That folds the bands, so the next band can be the same one, brought from another wavevector."], "on_the_method": {"known_error": "We have no test on magnets or on bands as narrow as its electrons' and holes', whose masses depend strongly on the functional and the U, and whose real carriers often hop as small polarons."}}, "run_times": {"this_property": ["r²SCAN+U single point with band energies, 5 runs (22 atoms, 144 k-points, spin-polarised): from 44 s (bands at 114 k-points) to 1.9 min (bands at 303 k-points) on 16 vCPUs (Intel Xeon), summing to 6.9 min.", "BoltzTraP2, band interpolation and Boltzmann transport (22 atoms, 18 bands, 550 irreducible k-points): 10 s on 4 vCPUs (AMD EPYC).", "Together these used 1.9 vCPU-hours."]}}